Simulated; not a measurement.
{"formula": "C10H18Cl2N2O4Zn", "space_group": "C2/c", "property": "refractive index and optical absorption", "method": {"name": "r²SCAN+rVV10 by independent particles, moved to HSE06's gap, without excitons, local fields, phonons or spin–orbit coupling", "program": "dft", "known_error": "In our tests on three crystals of molecules or rare-gas atoms the refractive index was 6 to 9% too high, partly because their relaxed cells are denser than the measured ones."}, "notes": ["The onsets rest on HSE06's gap, which is too narrow in such crystals, and leave out excitons, which lower a real edge and so take back much of that error, or reverse it. In our two tests, that gap lay 0.3 and 0.4 eV above the measured edge of absorption.", "Coordinates of k are in the reciprocal axes of the conventional cell.", "The remaining notes are on the crystal's structure and ground state.", "In a crystal of molecules, the gap in r²SCAN+rVV10 was typically 35 to 45% narrower than by G₀W₀ in our tests."], "structure": {"cell": {"a": 18.412, "b": 5.903, "c": 13.136, "beta": 105.06}, "sites": [["N", "8f", 0.1054, 0.1571, 0.1472], ["H", "8f", 0.052, 0.0539, 0.9925], ["H", "8f", 0.0587, 0.1109, 0.1711], ["H", "8f", 0.0614, 0.3536, 0.0099], ["H", "8f", 0.1264, 0.3103, 0.1831], ["H", "8f", 0.1626, 0.1388, 0.9287], ["H", "8f", 0.1894, 0.1893, 0.5403], ["H", "8f", 0.1972, 0.3265, 0.0355], ["H", "8f", 0.2037, 0.0179, 0.2489], ["H", "8f", 0.2374, 0.486, 0.3876], ["Zn", "4e", 0, 0.5409, 0.25], ["C", "8f", 0.0887, 0.1907, 0.0308], ["C", "8f", 0.1262, 0.2496, 0.6898], ["C", "8f", 0.1635, 0.0261, 0.6744], ["C", "8f", 0.1661, 0.1694, 0.0117], ["C", "8f", 0.2018, 0.0294, 0.5828], ["O", "8f", 0.0578, 0.2354, 0.6935], ["O", "8f", 0.165, 0.4235, 0.6987], ["Cl", "8f", 0.0722, 0.3163, 0.3731]], "relaxed_in": "r²SCAN+rVV10", "starting_structure": "a measured one from the Crystallography Open Database"}, "values": {"refractive_index_at_long_wavelengths": 1.62, "electronic_permittivity": 2.61, "refractive_index_at_589_nm": 1.63, "refractive_index_at_589_nm_by_polarisation": {"nearly perpendicular to the ab plane": 1.59, "along b": 1.65, "at 6° from a": 1.66}, "birefringence_at_long_wavelengths": 0.062, "birefringence_at_589_nm": 0.065, "abbe_number": 60, "onset_of_direct_absorption_at_1_per_μm_eV": 6.9, "onset_above_band_gap_eV": 0.17, "onset_of_direct_absorption_at_10_per_μm_eV": 7.09, "direct_absorption_at_589_nm_per_μm": 0, "efficiency_of_an_ideal_solar_cell_0.5_μm_thick_by_direct_absorption_percent": 0.0}, "ground_state": {"method": "r²SCAN+rVV10", "program": "dft", "energy_above_hull_meV_per_atom": 120, "magnetic_order": "none"}, "notes_on_the_results": {"notes": ["Every transition is moved up by 1.16 eV, which makes the least direct gap 6.86 eV, as in HSE06. The band gap in HSE06 is 6.74 eV, and without phonons nothing is absorbed between the two.", "The transition across r²SCAN+rVV10's least direct gap, at a point near k = (0, 0.43, 0), is weak: its Kane energy 2|p|²/m is 0.03 eV, as a mean over polarisations. The first transition at that point whose mean Kane energy is 1 eV or more lies 0.88 eV higher.", "The polarisations' onsets lie close together: their spread, from where one reaches 1 per μm to where all do, is 0.03 eV.", "Up to 14 eV, the mean ε₂, smoothed by 0.1 eV, has peaks of 2.2 at 8.1 eV, 2.0 at 9.5 eV, 2.9 at 10.7 eV and 3.3 at 12.0 eV."]}, "run_times": {"this_property": ["HSE06 single point with band energies (74 atoms, 12 k-points, bands at 5 k-points): 59 s on 32 vCPUs (Intel Xeon).", "r²SCAN+rVV10 single point with independent-particle optics (74 atoms, 30 k-points, 300 bands, k·p interpolation between the k-points): 32 s on 16 vCPUs (AMD EPYC).", "r²SCAN+rVV10 single point with independent-particle optics (74 atoms, 30 k-points, 1 k-point for the optics, 126 empty bands): 52 s on 16 vCPUs (Intel Xeon).", "Together these used 54 vCPU-minutes."]}}